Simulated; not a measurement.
{"material": "amorphous Si₅₁K₂₈B₁₆Li₅ oxide", "nominal_atomic_percent": {"B": 6.6, "K": 11.55, "Li": 2.06, "O": 58.76, "Si": 21.03}, "how_its_cells_were_made": "The learned potential PET-MAD-S 1.6 cooled 6 melts of about 100 atoms (starting temperature 3800 to 4300 K) at 100 to 120 K/ps, with its pressure corrected to DFT's, to 45% of their starting temperature, and then to 300 K in a few ps. VASP, in r²SCAN+rVV10 without spin, then relaxed each glass's atoms and volume at 0 K. Springs kept the hot anions from pairing. So fast a quench leaves more disorder than a real glass has, and the composition may really crystallise or unmix.", "cell": "Number 2 of 6. One cell's values scatter about the glass's.", "atoms_in_the_cell": {"B": 6, "K": 12, "Li": 2, "O": 58, "Si": 21}, "structure": {"method": "A learned potential's quench, last relaxed in r²SCAN+rVV10 by our DFT code.", "cubic_cell_side_angstrom": 11.881, "positions_angstrom": {"B": [[5.77, 3.87, 2.33], [0.06, 8.94, 6.16], [4.34, 10.25, 5.7], [6.67, 10.77, 6.68], [4.64, 8.58, 9.88], [1.66, 5.09, 6.72]], "K": [[0.3, 2.26, 8.95], [9.9, 11.55, 4.87], [9.02, 8.82, 7.3], [3.27, 10.94, 11.25], [5.34, 4.39, 5.55], [3.49, 6.19, 0.5], [7.88, 0.75, 1.38], [1.58, 10.46, 8.2], [9.76, 9.63, 1.23], [6.18, 9.79, 3.23], [11.3, 3.16, 4.07], [7.2, 1.36, 8.38]], "Li": [[5.28, 10.5, 8.74], [10.16, 0.24, 10.31]], "O": [[0.49, 2.56, 6.26], [10.65, 5.21, 5.82], [5.58, 3.89, 0.85], [8.18, 4.93, 6.71], [4.71, 0.37, 8.55], [0.69, 5.42, 7.64], [11.5, 3.07, 1.49], [2.72, 2.65, 4.72], [9.04, 9.29, 3.91], [2.65, 8.59, 0.69], [10.45, 0.04, 0.29], [11.5, 7.65, 6.54], [5.11, 1.41, 6.09], [7.47, 6.52, 8.63], [1.74, 9.76, 2.97], [2.75, 4.88, 3.3], [6.11, 0.41, 3.67], [7.35, 7.74, 10.91], [0.4, 5.97, 3.28], [1.17, 3.8, 11.76], [8.63, 4.18, 9.16], [7.17, 2.47, 5.12], [7.28, 11.87, 6.06], [0.73, 10.43, 0.65], [7.43, 7.35, 3.06], [9.42, 1.79, 9.79], [9.17, 1.82, 3.47], [5.08, 7.26, 9.62], [4.7, 3.17, 3.04], [5.8, 7.48, 1.11], [0.24, 11.67, 10.16], [7.94, 3.28, 11.5], [11.32, 5.73, 0.86], [3.77, 9.47, 4.72], [1.13, 1.08, 0.37], [5.68, 10.11, 5.9], [10.04, 6.19, 8.14], [0.17, 8.11, 1.66], [2.56, 4.09, 6.92], [3.57, 11.14, 6.38], [7.0, 10.37, 7.89], [11.3, 10.01, 6.55], [1.29, 8.94, 5.48], [7.63, 5.57, 1.01], [1.67, 5.8, 5.55], [10.48, 3.96, 10.98], [5.75, 5.31, 2.8], [3.84, 9.28, 9.11], [6.37, 5.21, 10.62], [7.04, 3.23, 2.58], [7.21, 9.8, 0.82], [5.22, 9.2, 11.01], [2.59, 7.43, 3.74], [2.23, 2.61, 2.14], [8.74, 4.36, 4.2], [8.83, 6.9, 5.14], [2.73, 1.53, 7.19], [9.95, 7.02, 2.73]], "Si": [[1.43, 9.19, 1.44], [3.14, 3.29, 3.3], [6.37, 1.01, 5.07], [6.56, 6.69, 9.97], [9.14, 3.21, 10.38], [6.89, 4.44, 0.08], [6.65, 6.41, 2.02], [2.04, 2.64, 6.23], [11.49, 4.23, 0.31], [1.86, 6.03, 3.98], [11.41, 6.73, 2.14], [6.45, 8.66, 0.09], [8.59, 5.44, 8.2], [0.09, 11.72, 11.75], [11.25, 6.16, 7.02], [8.06, 2.88, 3.78], [4.1, 0.65, 7.13], [8.86, 7.75, 3.72], [9.08, 5.33, 5.4], [2.31, 8.96, 4.25], [1.12, 2.53, 0.99]]}}, "density": {"method": "The volume that VASP's r²SCAN+rVV10 gave after the learned potential's quench.", "known_error": "It was 4% from the measured density (root mean square) in 45 oxide glasses and dense films.", "caution": "Some of these results are doubtful; see the notes after them.", "g_per_cm3": 2.05, "notes_on_the_results": {"caution": ["In this cell, 9.3% of the volume lies over 2.2 Å from any atom, where another cell of this glass has 2%. Such holes can put the density, the conductivity and the dielectric constants far under a dense film's."]}}, "thermal_conductivity": {"method": "Calculated by the harmonic theory of Allen and Feldman, in r²SCAN+rVV10 without spin, by our plane-wave PAW DFT code. That relaxed the cell's atoms again at its volume, to 0.003 eV/Å, and found its force constants by perturbation theory, at 500 eV and Γ. They were interpolated to 4×4×4 wavevectors, with the long-ranged forces of the Born charges. A mode's diffusivity sums its couplings to the others by the heat flux, and we gave that sum's delta function a Gaussian's standard deviation of 1.4 meV, which is four spacings of the lower half of the modes. The modes have Bose–Einstein statistics, and the structure is frozen at every temperature. Anharmonicity, the long free paths of sound waves, any electrons' heat and a film's interfaces are left out.", "known_error": "It usually reads low, and it failed its check on films. For about 55 bulk oxide glasses at room temperature, it gave a median 0.8 of the measured value, and 0.65 to 1.1 for eight in ten. About a quarter of those were measured as diffusivities, which we multiplied by our own heat capacities. For 19 oxide and nitride films the median was 0.8 too, but that range was 0.5 to 1.6, and it predicted the changes between one laboratory's films no better than assuming none. In–Zn and In–Ga–Zn oxides read 0.45 to 0.75, and no oxide of Hf or Zr could be checked. Other temperatures are nearly unchecked, and the cold values can be much lower still, as Si₃N₄'s was at 100 K.", "cautions": ["Some of these results are doubtful; see the notes after them."], "at_300_k_w_per_m_k": 0.526, "along_x_y_and_z_at_300_k_w_per_m_k": [0.51, 0.55, 0.519], "by_temperature_w_per_m_k": {"100 K": 0.313, "150 K": 0.397, "200 K": 0.454, "250 K": 0.495, "300 K": 0.526, "400 K": 0.569, "500 K": 0.597, "600 K": 0.615}, "notes_on_the_results": {"cautions": ["In this cell, some interpolated modes away from Γ are imaginary, and are left out."]}}, "dielectric_response": {"method": "Perturbation theory in r²SCAN+rVV10 by our DFT code, on a shifted 2×2×2 mesh, with the ions' part from the harmonic modes at Γ. One soft mode can dominate that part in a cell.", "known_error": "These weren't themselves checked against measurements. In 356 oxide cells both constants were a median 2% above those of a method in VASP, whose static constant erred by about 25% against measured oxides. That one was 1.6 to 1.8 times too high for five of nine films with much La or Zr, and only 0.4 to 0.6 of the four highest measured constants, those of Nb₂O₅, SrTa₂O₆, LaLuO₃ and a bismuth borate.", "electronic_dielectric_constant": 2.07, "static_dielectric_constant": 5.22, "mean_born_charges_e": {"B": 2.09, "K": 1.15, "Li": 0.92, "O": -1.57, "Si": 2.99}}, "run_times": ["r²SCAN+rVV10 relaxation, perturbation theory with a field and Allen–Feldman sums in our DFT code (99 atoms): 508 s on 16 vCPUs (AMD EPYC)."]}